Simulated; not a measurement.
{"formula": "Li2ZnSnSe4", "space_group": "Pc", "property": "relaxed structure and ground state", "method": {"name": "vdW-DF2", "program": "VASP 6.6.1", "in_general": "The crystal is relaxed with density functional theory in VASP, a plane-wave PAW code, using vdW-DF2, a nonlocal van der Waals functional, with spin. DFT starts from a learned potential's guess (PET-MAD or PET-OMat) where that lies near the starting structure, and from the starting structure too where the guess goes far. A few collinear magnetic orders are tried wherever a moment survives, and the relaxation keeps the starting symmetry unless such an order lowers it. All this is at 0 K, for perfectly ordered crystals, without zero-point energy, spin–orbit coupling or a Hubbard U. VASP gives the energies, forces and stresses, and our own optimiser moves the atoms and the cell, with the stress corrected for the finite cutoff."}, "structure": {"cell": {"a": 6.955, "b": 7.291, "c": 11.004, "beta": 129.11}, "sites": [["Li", "2a", 0, 0.1592, 0], ["Li", "2a", 0.251, 0.3358, 0.7529], ["Zn", "2a", 0.748, 0.3271, 0.2496], ["Sn", "2a", 0.4993, 0.1706, 0.5012], ["Se", "2a", 0.1178, 0.1776, 0.5005], ["Se", "2a", 0.3756, 0.3325, 0.2464], ["Se", "2a", 0.6271, 0.1707, 0.0024], ["Se", "2a", 0.8777, 0.3416, 0.7541]], "relaxed_in": "vdW-DF2", "starting_structure": "a measured one from the Crystallography Open Database", "before_relaxation": {"space_group": "Pc", "cell": {"a": 6.685, "b": 7.03, "c": 10.671, "beta": 128.74}, "sites": [["Li", "2a", 0, 0.159, 0], ["Li", "2a", 0.262, 0.3307, 0.766], ["Zn", "2a", 0.7396, 0.3249, 0.248], ["Sn", "2a", 0.4905, 0.1733, 0.4991], ["Se", "2a", 0.1115, 0.1819, 0.4969], ["Se", "2a", 0.3713, 0.329, 0.2493], ["Se", "2a", 0.6181, 0.165, 0.0036], ["Se", "2a", 0.8616, 0.343, 0.7473]]}}, "values": {"volume_Å3_per_atom": 27.06, "density_g_per_cm3": 3.94, "formation_energy_eV_per_atom": -0.88, "band_gap_eV": 1.12, "least_direct_gap_eV": 1.12, "magnetic_order": "none"}, "measured": ["Measured at an unlisted temperature: a = 6.685 Å, b = 7.030 Å, c = 10.671 Å and β = 128.74° (Zhang et al., Dalton Transactions, 2015; COD 7035178). The relaxed volume is 10.7% larger. In the measured cell, the relaxed fractional coordinates put every atom within 0.12 Å of its measured place."], "notes_on_the_results": {"notes": ["Relaxed Li₂ZnSnSe₄: space group Pc, 16 atoms in the primitive cell, 27.06 Å³ per atom, 3.94 g/cm³", "Neighbours: Li1 and Li2 have 4 Se at 2.58 to 2.63 Å [LiSe₄ tetrahedron]. Zn has 4 Se (1 at 2.54, 1 at 2.55 and 2 at 2.57 Å) [ZnSe₄ tetrahedron, angles 106 to 113°]. Sn has 4 Se (3 at 2.64 and 1 at 2.65 Å) [SnSe₄ tetrahedron]. Se1, Se2, Se3 and Se4 have 1 Zn at 2.54 to 2.57 Å, 2 Li at 2.58 to 2.63 Å and 1 Sn at 2.64 to 2.65 Å.", "Formation energy: −0.880 eV per atom, from bcc Li (space group Im-3m), hcp Zn (space group P6_3/mmc), grey Sn (space group Fd-3m) and trigonal Se (space group P3_121).", "Magnetism: no moments survive from a start with parallel spins.", "Band gap (vdW-DF2): 1.12 eV, direct, at Γ."]}, "run_times": {"this_calculation": ["VASP, vdW-DF2 single point, 2 runs (16 atoms): 40 s (12 k-points, spin-polarised, light settings) and 82 s (48 k-points) on 32 vCPUs (AMD EPYC).", "The learned potential PET-OMat, finite-difference Hessian to precondition DFT's relaxation (16 atoms): 12 s on 4 vCPUs (Intel Xeon).", "VASP, vdW-DF2 relaxation (16 atoms, 12 k-points, 4 steps): 2.1 min on 32 vCPUs (AMD EPYC).", "VASP, vdW-DF2 single point with band energies (16 atoms, 24 k-points, bands at 86 k-points): 3.4 min on 32 vCPUs (Intel Xeon).", "Together these used 4.0 vCPU-hours."]}}